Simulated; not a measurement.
{"property": "XPS core-level shifts at a defect", "host": "wurtzite AlN", "formula": "AlN", "space_group": "P6_3mc", "defect": "Be on a site of Al next to Ti on a site of Al", "symbol": "Be_Al–Ti_Al(0)", "charge": 0, "series": ["Core-level shifts of Be in wurtzite AlN", "Core-level shifts of Ti in wurtzite AlN", "Core-level shifts of the host's atoms around a guest on a site of Al next to Ti on a site of Al in wurtzite AlN"], "method": "Every value is calculated by DFT, and not measured, in the plane-wave PAW program VASP 6.6.1. The cell has 160 sites, on a lattice from r²SCAN in our DFT code, with one mean-value k-point, a cutoff of 410 eV and the PAW files Al_GW, Be_GW, N and Ti_sv. The start is the lowest state of this charge in an earlier search of many sites, shapes and spins, in r²SCAN and HSE06. Its relaxation is in the meta-GGA r²SCAN, as a closed shell. That state's bonds, charges and core levels are used to choose at most three atoms, within 5.5 Å of the defect. On that structure, r²SCAN, the screened hybrid HSE06 and the GGA PBEsol give each one's binding energy as the difference of two total energies (ΔSCF), without and with a whole core hole. Its electron leaves the cell, the valence electrons relax, and the atoms and the other core electrons are held. The hole has no spin, and there is no spin–orbit coupling. Such an energy holds a constant of the PAW file, so only its shift is given, from a reference in the same supercell. Our own code aligns each cell with the perfect one by its far atoms' core levels, and takes out the potential of a charged defect's images, as Kumagai and Oba's point charges (Phys. Rev. B 89, 195205) in the crystal's calculated static permittivity. Bader charges are from critic2, with the smooth valence density summed in the whole density's basins, so they can differ from all-electron ones. The warm-ups start from neutral atoms' density, which in a charged cell draws a harmless warning from VASP's mixer (BRMIX).", "definitions": "A positive shift is to a higher binding energy. It's that between two peaks of one sample, with one Fermi level, in the limit of few defects. A defect that moves the Fermi level also moves all the peaks together, which isn't counted. A charged defect's own potential is counted, with no screening by free carriers or by a nearby defect of the other sign. The initial-state part is from the Kohn–Sham core level in the ground state, and the screening part is the rest, which is negative where the electrons screen the hole better than at the reference. The final state is the one that an SCF with a closed shell reached, and there are no satellites, widths or intensities. Few atoms lie beside a dilute defect, so a shift doesn't show that its peak could be seen. A small v is a vacancy.", "lab_check": "This method missed its lab check, whose mark was a mean miss of 25%. On 36 shifts of a host's atom with one or two known bonds changed, r²SCAN's mean miss was 0.63 eV, or 56% of the measured shifts' mean size (59% in HSE06 and 52% in PBEsol). Of the 34 that were measured at 0.3 eV or more, it gave 33 the right sign and 1 almost no shift, but it gave the smaller shift of Si–H in silicon the wrong sign. All are lines of O, C, Si, Ge or As, so no metal's line was checked, and none was measured at a lone defect in a bulk crystal. They are of the same bond at a surface, at an interface or in a film, where its strain, screening and charge differ. Our shift was too large in 13 of the 14 where our defect was charged (mostly O–H), and too small in 15 of the 22 where it was neutral. On 6 shifts between two forms of a guest, mostly in heavily doped or implanted samples, r²SCAN's mean miss was 2.55 eV (89%), with every sign right. Most of that miss is from two shifts in SiO₂ between forms of opposite charge, which it made about 2.5 times too large.", "known_error": "In our tests in r²SCAN, a cell about twice as large moved 35 shifts at 16 charged defects by a mean 0.02 eV (1.5% of their mean size) and at most 0.08, and 12 shifts at 6 neutral ones by a mean 0.04 eV (6%) and at most 0.15, at a deep defect in silicon. A cutoff of 600 eV with harder PAW files for the light elements moved 20 shifts by a mean 0.01 eV (0.7%). Like atoms' core levels in the perfect cells differ by up to 0.04 eV, and mostly by under 0.01, so a shift of under 0.1 eV means little. Searching 61 defects again, with three times the random moves, found a lower state at 7 of their 183 stable charges (4%).", "notes": ["For Be 1s, r²SCAN's initial-state shifts are rough, and so are its screening parts. The whole shifts aren't affected."], "lines": [{"line": "Be 1s", "atom": "Be1", "which": "the defect's own Be", "neighbours_in_r²SCAN": "4 N at 1.80 to 1.93 Å", "Bader_charge_in_r²SCAN_e": 1.7, "against": "the line of Be_Al(-1) in the same crystal", "shift_eV": {"r²SCAN": 0.68, "HSE06": 0.69, "PBEsol": 0.66}, "agreement_between_methods": "The three methods agree on the sign. They span 0.03 eV, or 4% of their mean size.", "alignment_and_images_included_in_r²SCAN_eV": 0.45, "reference_sites_in_r²SCAN": [{"neighbours": "4 N at 1.83 to 1.84 Å", "Bader_charge_e": 1.7}]}, {"line": "Ti 2p", "atom": "Ti2", "which": "the defect's own Ti", "neighbours_in_r²SCAN": "4 N at 1.88 to 1.97 Å", "Bader_charge_in_r²SCAN_e": 2.0, "against": "the line of Ti_Al(+1) in the same crystal", "shift_eV": {"r²SCAN": -0.64, "HSE06": -0.65, "PBEsol": -0.62}, "agreement_between_methods": "The three methods agree on the sign. They span 0.03 eV, or 5% of their mean size.", "parts_in_r²SCAN_eV": {"initial_state": -0.63, "screening": -0.01}, "alignment_and_images_included_in_r²SCAN_eV": -0.47, "reference_sites_in_r²SCAN": [{"neighbours": "4 N at 1.92 to 1.93 Å", "Bader_charge_e": 2.0}]}, {"line": "N 1s", "atom": "N6", "which": "the N whose bonds the defect changes most, or one of several such, which is on or near a site of its own, 1.9 Å from the nearest part of the defect", "neighbours_in_r²SCAN": "1 Ti at 1.88 Å, 2 Al at 1.89 Å and 1 Be at 1.93 Å", "Bader_charge_in_r²SCAN_e": -2.05, "against": "the line of N in the perfect crystal", "shift_eV": {"r²SCAN": -0.18, "HSE06": -0.14, "PBEsol": -0.14}, "agreement_between_methods": "The three methods agree on the sign. They span 0.04 eV, or 26% of their mean size.", "parts_in_r²SCAN_eV": {"initial_state": 0.23, "screening": -0.41}, "alignment_and_images_included_in_r²SCAN_eV": -0.02, "reference_sites_in_r²SCAN": [{"neighbours": "4 Al at 1.89 to 1.90 Å", "Bader_charge_e": -2.4}]}], "structure_in_r²SCAN": {"shape": "One Be lies on a 4-fold site of Al, with 4 N at 1.80 to 1.93 Å. One Ti lies on a 4-fold site of Al, with 4 N at 1.88 to 1.97 Å. Those two atoms are 3.02 Å apart.", "largest_force_eV_per_Å": 0.02, "triplet_above_the_closed_shell_at_this_structure_and_k_point_eV": 4.11, "nearest_and_most_shifted_atoms": {"columns": "atom, x, y and z (Å from the defect's middle), Bader charge (e), and initial-state shift (eV; Al 2p, Be 1s, N 1s and Ti 2p) from its own site in the perfect crystal, or for one of the defect's own atoms from its reference", "rows": ["Be1 -0.774 0.447 -1.220 +1.70 +0.66", "Ti2 0.774 -0.447 1.220 +2.00 -0.63", "N3 -2.254 -0.430 -1.733 -2.40 -0.44", "N4 -0.755 2.168 -1.733 -2.40 -0.44", "N5 0.756 -0.434 -1.701 -2.39 -0.18", "N6 -0.789 0.456 0.709 -2.05 +0.23", "N7 2.395 0.469 0.713 -2.14 +0.49", "N8 0.791 -2.309 0.714 -2.15 +0.49", "N9 0.797 -0.459 3.187 -2.16 +0.61", "Al10 -2.288 -0.448 -3.618 +2.40 -0.19", "Al11 -0.755 2.205 -3.618 +2.40 -0.19", "Al12 0.776 -0.446 -3.609 +2.40 -0.05", "Al13 0.780 -2.242 -1.215 +2.40 +0.02", "Al14 2.335 0.447 -1.216 +2.40 +0.02", "N15 -0.752 0.435 -4.261 -2.39 -0.21", "Al16 -2.288 3.090 -1.176 +2.40 -0.18", "Al17 2.370 0.445 3.806 +2.40 +0.23", "Al18 0.799 -2.275 3.805 +2.40 +0.22"]}, "references": {"Be_Al(-1)": "One Be lies on a 4-fold site of Al, with 4 N at 1.83 to 1.84 Å.", "Ti_Al(+1)": "One Ti lies on a 4-fold site of Al, with 4 N at 1.92 to 1.93 Å."}, "primitive_cell_Å": ["3.1071 0.0000 0.0000", "-1.5536 2.6908 0.0000", "0.0000 0.0000 4.9789"], "supercell_matrix": [[-4, 0, 0], [1, -2, 2], [2, 5, 0]], "nearest_image_Å": 12.4}, "run_times": ["r²SCAN relaxation in VASP, with core levels and a triplet's single point, 3 runs (160 atoms): 443 to 566 s each on 16 vCPUs (AMD EPYC, Intel Xeon).", "r²SCAN relaxation of the perfect cell in VASP, with core levels (160 atoms): 205 s on 16 vCPUs (AMD EPYC).", "r²SCAN single point in VASP, and its Bader charges in critic2, 4 runs (160 atoms): 199 to 406 s each on 16 vCPUs (AMD EPYC).", "r²SCAN single points without a core hole and with each, in VASP, from a semilocal warm-up, 4 runs (160 atoms): 277 to 1,812 s each on 16 vCPUs (AMD EPYC, Intel Xeon).", "HSE06 single point without a core hole, in VASP, from a semilocal warm-up, 4 runs (160 atoms): 310 to 648 s each on 16 vCPUs (AMD EPYC, Intel Xeon).", "HSE06 single point with a core hole, in VASP, from a semilocal warm-up, 6 runs (160 atoms): 400 to 1,694 s each on 16 vCPUs (AMD EPYC, Intel Xeon).", "PBEsol single points without a core hole and with each, in VASP, from a semilocal warm-up, 4 runs (160 atoms): 100 to 427 s each on 16 vCPUs (AMD EPYC, Intel Xeon).", "PBEsol single point without a core hole, in VASP, from a semilocal warm-up (160 atoms): 59 s on 16 vCPUs (Intel Xeon)."]}